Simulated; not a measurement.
{"formula": "SrNi3Cu9", "space_group": "C2/m", "property": "plasma frequency and Fermi velocity", "method": {"name": "r²SCAN", "program": "The DFT code and BoltzTraP2 26.3.1", "known_error": "In our tests on 28 metals, its plasma frequencies missed the measured ones by 13% in the median and were mostly too high, most of all in the magnets Fe and FeSn, at 1.7 and 2.6 times the measured."}, "notes": ["BoltzTraP2 interpolated the bands from 2682 irreducible k-points. The sums over the Fermi surface are at 300 K, without spin–orbit coupling. The plasma frequency is Drude's, unscreened. All electrons are taken to have one mean free path λ, which isn't calculated. Correlations that make electrons heavier are left out."], "values": {"plasma_frequency_eV": 4.07, "rms_fermi_velocity_1e5_m_per_s": 4.45, "resistivity_times_mean_free_path_1e-16_ohm_m2": 13.9, "lowest_plasma_frequency_eV": 3.83, "highest_plasma_frequency_eV": 4.39, "resistivity_times_mean_free_path_along_best_axis_1e-16_ohm_m2": 11.8, "resistivity_times_mean_free_path_along_worst_axis_1e-16_ohm_m2": 15.6}, "structure": {"cell": {"a": 4.759, "b": 12.002, "c": 6.354, "beta": 111.13}, "sites": [["Sr", "2a", 0, 0, 0], ["Ni", "2c", 0, 0, 0.5], ["Ni", "4e", 0.25, 0.25, 0], ["Cu", "2d", 0, 0.5, 0.5], ["Cu", "8j", 0.1175, 0.3808, 0.2358], ["Cu", "8j", 0.1671, 0.1784, 0.3536]], "relaxed_in": "r²SCAN", "starting_structure": "a calculated one from the Alexandria database"}, "ground_state": {"method": "r²SCAN", "program": "dft", "energy_above_hull_meV_per_atom": 53, "magnetic_order": "none"}, "notes_on_the_results": {"notes": ["The plasma frequency is 4.39 eV normal to the bc plane, 3.97 along b and 3.83 along c, with a root mean square of 4.07. On their own k-mesh, these sums have 0.42 states per eV and atom at the Fermi level.", "The resistivity times λ is 11.8 × 10⁻¹⁶ Ω m² at 3° from the normal to the bc plane, 15.0 along b and 15.6 at 3° from c, with a harmonic mean of 13.9."]}, "run_times": {"this_property": ["r²SCAN single point with band energies, 12 runs (13 atoms, 324 k-points): from 14 s (bands at 138 k-points) to 46 s (bands at 536 k-points) on 16 vCPUs, summing to 6.7 min.", "BoltzTraP2, band interpolation and Boltzmann transport, 4 runs (13 atoms): from 5 s (8 bands, 138 irreducible k-points) to 40 s (9 bands, 2,682 irreducible k-points) on 4 vCPUs (Intel Xeon), summing to 60 s.", "Together these used 1.9 vCPU-hours."]}}